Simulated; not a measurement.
{"formula": "Mg4Ir2B3", "space_group": "C2/m", "property": "relaxed structure and formation energy", "method": {"name": "r²SCAN", "program": "dft", "known_error": "On alloys and other crystals with few anions or none in our tests, it missed measured formation enthalpies by 0.05 eV per atom and volumes by 1.5% on average. Its competing phases and elements may have used one too. Put on one zero, their energies agreed within 0.13 meV per atom in nine of ten, but about one magnetic run in fifty ended in another state."}, "notes": ["A learned potential took the relaxation's first steps, and DFT finished it. No distortion of lower symmetry was looked for, except any that an order of spins or orbitals brings, so the crystal may be unstable against one.", "The values with spin–orbit coupling rest on a further run, with no atom moved. All the others leave it out.", "The hull is built from a list of measured and predicted phases of these elements, in the same method. Most of those were relaxed by a learned potential and then loosely by DFT, which in a few left the potential's cell as it was.", "In our tests the cohesive energies of 22 transition metals missed by 0.4 eV per atom on average, and a compound carries its elements' errors in proportion.", "The states at the Fermi level are averaged over about 0.1 eV.", "A label such as Mg1 counts that element's sites, in the structure's order.", "The formation energy is relative to hcp Mg, fcc Ir and α-rhombohedral B.", "Our list of phases has no other structure of this formula, so none was compared."], "structure": {"cell": {"a": 8.582, "b": 4.818, "c": 6.863, "beta": 115.49}, "sites": [["Mg", "4i", 0.3029, 0, 0.1417], ["Mg", "4i", 0.3066, 0, 0.6565], ["Ir", "4i", 0.0144, 0, 0.7186], ["B", "2a", 0, 0, 0], ["B", "4h", 0, 0.3246, 0.5]], "relaxed_in": "r²SCAN", "before_relaxation": {"source": "a calculated one from the Alexandria database", "space_group": "C2/m", "cell": {"a": 8.621, "b": 4.853, "c": 6.9, "beta": 115.55}, "sites": [["Mg", "4i", 0.3035, 0, 0.1412], ["Mg", "4i", 0.3083, 0, 0.6589], ["Ir", "4i", 0.0141, 0, 0.7177], ["B", "2a", 0, 0, 0], ["B", "4h", 0, 0.3255, 0.5]]}}, "values": {"formation_energy_eV_per_atom": -0.403, "energy_above_hull_meV_per_atom": 0, "cohesive_energy_eV_per_atom": 4.81, "band_gap_eV": 0.0, "states_at_fermi_level_per_eV_per_atom": 0.27, "unenhanced_sommerfeld_coefficient_mJ_per_K2_per_mol_of_atoms": 0.64, "density_g_per_cm3": 6.66, "volume_Å3_per_atom": 14.23, "magnetic_order": "none", "formation_energy_with_spin_orbit_eV_per_atom": -0.398, "band_gap_with_spin_orbit_eV": 0.0, "states_at_fermi_level_with_spin_orbit_per_eV_per_atom": 0.28, "dimensions_of_bonding": 3, "is_polar": false, "nearest_neighbours_Å": {"B–B": 1.69, "Ir–B": 1.99, "Mg–B": 2.35}, "neighbours": {"Mg1": "3 B (1 at 2.35 and 2 at 2.46 Å), 3 Ir (2 at 2.81 and 1 at 2.89 Å) and 5 Mg (2 at 2.98, 1 at 3.03 and 2 at 3.12 Å)", "Mg2": "4 B (2 at 2.48 and 2 at 2.84 Å), 4 Ir (1 at 2.72, 1 at 2.85 and 2 at 2.92 Å) and 5 Mg (1 at 3.03, 2 at 3.09 and 2 at 3.12 Å) [2 more B at 3.28 Å]", "Ir": "3 B (1 at 1.99 and 2 at 2.13 Å), 7 Mg at 2.72 to 2.92 Å and 1 Ir at 2.90 Å", "B1": "2 Ir at 1.99 Å (180° apart) and 2 Mg at 2.35 Å [BIr₂Mg₂ square, uneven bonds, angles 83 to 97°]", "B2": "1 B at 1.69 Å, 2 Ir at 2.13 Å and 6 Mg (2 at 2.46, 2 at 2.48 and 2 at 2.84 Å)"}, "lowest_mixture_of_other_formulas": [{"formula": "Mg2IrB6", "space_group": "Pbam", "share_of_atoms": 0.396, "formation_energy_eV_per_atom": -0.318, "structure_is_from": "OQMD"}, {"formula": "Mg2Ir2B", "space_group": "Immm", "share_of_atoms": 0.346, "formation_energy_eV_per_atom": -0.568, "structure_is_by_analogy": true}, {"formula": "Mg11Ir2", "space_group": "I-43m", "share_of_atoms": 0.257, "formation_energy_eV_per_atom": -0.241, "structure_is_by_analogy": true}], "energy_above_that_mixture_meV_per_atom": -18}, "notes_on_the_results": {"notes": ["The relaxed crystal is itself among the listed phases, one from Alexandria.", "No moments survive from a start with parallel spins."]}, "run_times": {"relaxation_and_ground_state": ["The learned potential PET-MAD, first guess at the structure, which DFT may not use (9 atoms): 11 s on 4 vCPUs (Intel Xeon).", "r²SCAN single point, 3 runs (9 atoms): from 10 s (72 k-points, spin-polarised) to 14 s (240 k-points, spin-polarised, light settings) on 4 vCPUs (AMD EPYC), summing to 36 s.", "r²SCAN single point (9 atoms, 700 k-points): 12 s on 16 vCPUs (AMD EPYC).", "r²SCAN relaxation, 2 runs (9 atoms): 11 s (320 k-points, 6 steps) and 13 s (700 k-points, 4 steps) on 16 vCPUs (AMD EPYC).", "r²SCAN single point with band energies (9 atoms, 384 k-points, bands at 444 k-points): 13 s on 16 vCPUs (AMD EPYC).", "r²SCAN single point with density of states (9 atoms, 144 k-points, 1,152-point k-mesh for the density of states): 12 s on 16 vCPUs (AMD EPYC).", "r²SCAN+SOC single point with density of states (9 atoms, 144 k-points, 1,152-point k-mesh for the density of states): 24 s on 16 vCPUs (AMD EPYC).", "Together these used 26 vCPU-minutes."]}}